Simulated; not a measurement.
{"formula": "LaMo3(BO3)4", "space_group": "R32", "property": "orbital make-up of the electronic states", "method": {"name": "r²SCAN+U (U = 2.7 eV on Mo), with Löwdin's projections of the states", "program": "our DFT code", "known_error": "In our tests on eleven compounds of Cr to Ni, VASP's U, which acts on other orbitals than our DFT code's, gave the d states 1 to 9 points more of the valence edge, in one made the lowest empty state another band's, and moved the d states' centre up by up to 0.4 eV and the anion's p down by up to 0.6 in the five where those were compared, while another choice of orbitals often changes a share by 10 to 60% of itself."}, "notes": ["Our DFT code projects the states on free atoms' orbitals, made orthogonal by Löwdin's method, and our own script averages over energy, so counts and shares are approximate.", "A shell's centre is the mean energy of the middle 80% of its filled states, over all its element's atoms, and its marks are the means around their 10% and 90% points. Its count includes its share of the bonds, so a formally empty shell has one too.", "What a shell has below the lowest energy that is counted, as in the 2s bands of N, O and F, is left out, so its count can be short.", "Energies are from the valence-band top, and states are counted down to −12 eV. A shell may have gaps between its marks, so its centre is a mean and needn't be a level. Weight in a distant band can pull a mark far out, and the centre too.", "The U lowers the filled states of the shell that it acts on and raises the empty ones, so these figures depend on its size.", "The shares of the highest filled and the lowest empty state are means over any states that are degenerate with them. Those within 0.3 eV can differ, since a flatter band nearby can outweigh that state.", "The rest of the states lies in shells that aren't named, such as most elements' outer s, or in no orbital, as between the atoms. Most metals' empty p shells aren't projected on, so their neighbours' counts and shares take in part of that weight.", "The d shell of La is wide enough to take in part of the neighbours' states, so its weight in the filled states can be too high.", "The f shell of La is empty in the free atom, so its count is mixed in from other states, and its weight in the filled states depends much on the projection.", "r²SCAN puts the empty f levels of La too low, so their share of the lowest empty states can be too high.", "The remaining notes are on the crystal's structure and ground state.", "The gap in r²SCAN+U may be too narrow, but a U on Mo or W can also open a gap in a crystal that is really a metal.", "r²SCAN+U can choose the wrong magnetic order, or give one to a crystal that really has none."], "caution": "The crystal's structure or ground state is in some doubt; see the notes after the results.", "values": {"filled_shells": {"La 5d": {"electrons_per_atom": 1.0, "centre_eV": -4.2, "lower_mark_eV": -6.7, "upper_mark_eV": -1.6}, "La 4f": {"electrons_per_atom": 0.2, "centre_eV": -3.26, "lower_mark_eV": -6.2, "upper_mark_eV": -1.0}, "Mo 4d": {"electrons_per_atom": 4.0, "centre_eV": -2.41, "lower_mark_eV": -6.7, "upper_mark_eV": -0.2}, "B 2p": {"electrons_per_atom": 1.0, "centre_eV": -5.78, "lower_mark_eV": -6.8, "upper_mark_eV": -3.3}, "O 2p": {"electrons_per_atom": 4.9, "centre_eV": -4.15, "lower_mark_eV": -7.1, "upper_mark_eV": -1.7}}, "shares_within_0.3_eV_of_the_valence_band_top_percent": {"Mo 4d": 60, "O 2p": 35, "B 2p": 2, "La 5d": 1, "the rest": 3}, "shares_within_0.3_eV_of_the_conduction_band_bottom_percent": {"La 4f": 93, "Mo 4d": 3, "La 5d": 1, "O 2p": 1, "B 2p": 1, "the rest": 1}, "shares_of_the_highest_filled_state_percent": {"Mo 4d": 57, "O 2p": 39, "La 5d": 1, "B 2p": 1, "the rest": 3}, "shares_of_the_lowest_empty_state_percent": {"La 4f": 90, "Mo 4d": 4, "B 2p": 2, "La 5d": 1, "O 2p": 1, "the rest": 2}}, "structure": {"cell": {"a": 9.876, "c": 8.031}, "sites": [["La", "3a", 0, 0, 0], ["Mo", "9d", 0.5529, 0, 0], ["B", "3b", 0, 0, 0.5], ["B", "9e", 0.4443, 0, 0.5], ["O", "9e", 0.5847, 0, 0.5], ["O", "9e", 0.8608, 0, 0.5], ["O", "18f", 0.0231, 0.2149, 0.1783]], "relaxed_in": "r²SCAN+U (U = 2.7 eV on Mo)", "starting_structure": "a calculated one from the Alexandria database"}, "ground_state": {"method": "r²SCAN+U", "program": "our DFT code", "energy_above_hull_meV_per_atom": 27, "magnetic_order": "antiferromagnetic"}, "notes_on_the_results": {"notes": ["The remaining notes are on the crystal's structure and ground state.", "A U works against bonds between atoms of Mo or W, and favours moments in their place: in our tests with r²SCAN, it removed the pairs of MoO₂'s measured structure, and took the real La₂Mo₂O₇ from 9 to 67 meV per atom above the hull. Here such atoms have moments and lie near enough to bond, so those moments, the structure and any gap may be false, and the crystal may seem more stable than it is."]}, "run_times": {"this_property": ["Our DFT code, r²SCAN+U single point with density of states (40 atoms, 75 k-points, 500-point k-mesh for the density of states, spin-polarised): 7.7 min on 16 vCPUs (AMD EPYC)."]}}